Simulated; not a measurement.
{"material": "Mo₂N on β-Ga₂O₃(001)", "family": "contacts to zinc oxide and gallium oxide", "design": {"semiconductor": "beta-Ga2O3", "face": "(001)", "contact": "Mo2N"}, "name": "Mo₂N on β-Ga₂O₃(001)", "semiconductor": "beta-Ga2O3", "semiconductor_face": "(001)", "contact": "Mo2N", "contact_structure": "relaxed from COD 1541975", "contact_space_group": "I4_1/amd", "spin": "none, so any magnetic order is left out", "terminating_element": null, "segregated_element": null, "method": "Periodic cells of alternating semiconductor and contact, each with two interfaces and its own orientation of the contact, which takes the strain. The learned potential PET-MAD chose each cell's endings and arrangement. The DFT code then relaxed all but the semiconductor's middle in r²SCAN (PAW, 480 eV). A barrier joins r²SCAN's Fermi level to the bulk's HSE06 band edges through the electrostatic potential in that middle. It and the interface energy are means of the cell's two interfaces. The interface energy is against the bulk semiconductor and the strained contact, whose strain energy is the learned potential's, at the chemical potentials given, which are in the middle of any range that is left free, and against the pure element for any added atoms. That with no reservoir has each cell at the potentials that favour it least, of those that the two crystals allow. A relaxation has settled once its forces are under 0.12 eV/Å and the next step promises under 0.03 eV, or once they are under 0.35 eV/Å and two steps have gained under 0.03 eV.", "check_against_measurements": {"summary": "This method failed its comparison with measurements on such contacts. Against published electron barriers of 28 contacts on ZnO and β-Ga₂O₃, it was 0.57 eV off (root mean square), and 0.28 eV too low on average. The difference between two contacts was 0.75 eV off, which is worse than the 0.25 eV of predicting none, as it makes barriers vary with the metal far more than measured ones do. Compounds and interface energies are unchecked. That comparison came before the search was made to favour stoichiometric faces, and a rerun of most of its cases was still worse than predicting none. The calculated gaps of ZnO and β-Ga₂O₃ are only 2.50 and 4.19 eV, against a measured 3.35 (as quoted in Allen's thesis, University of Canterbury, 2008) and 4.88 (as quoted by Mock et al., Physical Review B 96, 245205, 2017), so hole barriers are probably too low. So these values are this method's, and aren't known to be a real contact's.", "properties": {}}, "notes": ["every interface is clean and at 0 K; the search lets the outer 3 to 4 Å of each crystal mix, which for a reactive metal can take up most or all of the contact, as that may be only 11 Å thick", "the search is short and can miss the lowest arrangement, and the barriers have no image lowering or band bending", "the k-mesh is shifted to leave out the zone's centre, so states at a band's very edge aren't sampled; a negative barrier means that the Fermi level lies in the band, and its size is rough", "in choosing the cells, any more or less O than a stoichiometric face has was priced at whichever end of the semiconductor's range of chemical potentials favours it least"], "caution": "Some of these results are doubtful; see the notes after them.", "electron_barrier_eV": 0.26, "hole_barrier_eV": 3.92, "hse06_band_gap_eV": 4.19, "interface_energy_J_per_m2": 1.14, "interface_energy_with_no_reservoir_J_per_m2": 1.55, "values_are": "means over the cells", "cells_without_a_result": 0, "barrier_standard_error_eV": 0.16, "barrier_standard_error_is": "from the 0.27 eV by which such a contact's cells usually scatter", "chemical_potentials_against_the_elements_eV": {"Ga": -2.61, "O": -1.74, "Mo": -0.24, "N": -0.48}, "cells": [{"contact_face": "(101)", "contact_strains_percent": [1.4, -4.0], "area_angstrom2": 55.9, "formula": "Ga48Mo40N24O72", "electron_barrier_eV": 0.28, "hole_barrier_eV": 3.91, "interface_energy_J_per_m2": 0.94, "k_mesh": [4, 4, 1], "largest_force_eV_per_angstrom": 0.107, "relaxation_settled": true, "thickest_mixed_layer_angstrom": 0.1, "contact_atoms": 64, "contact_atoms_over_3.6_angstrom_from_the_semiconductors": 38, "structure_from_the_learned_potential": {"lattice_angstrom": [[4.557, 6.128, 0.0], [-4.557, 6.128, 0.0], [0.111, -4.864, 36.531]], "species": ["Mo", "Mo", "Mo", "N", "Mo", "Mo", "Mo", "Mo", "N", "Mo", "N", "N", "Mo", "Mo", "Mo", "N", "N", "O", "O", "O", "Ga", "Ga", "O", "Ga", "O", "Ga", "O", "Ga", "Ga", "O", "O", "O", "O", "O", "O", "Ga", "Ga", "Ga", "O", "O", "O", "Ga", "Ga", "Ga", "O", "O", "O", "O", "O", "O", "Ga", "Ga", "Ga", "O", "O", "O", "Ga", "Ga", "Ga", "O", "O", "O", "O", "O", "O", "Ga", "Ga", "Ga", "O", "O", "O", "Ga", "Ga", "Ga", "O", "O", "O", "O", "O", "O", "Ga", "Ga", "Ga", "O", "O", "O", "Ga", "Ga", "Ga", "O", "O", "O", "O", "O", "O", "Ga", "Ga", "Ga", "O", "O", "O", "Ga", "Ga", "Ga", "O", "O", "O", "O", "O", "O", "Ga", "Ga", "Ga", "O", "O", "O", "Ga", "Ga", "Ga", "O", "O", "O", "O", "O", "O", "Ga", "Ga", "O", "Ga", "O", "O", "Ga", "Ga", "Ga", "O", "O", "O", "N", "N", "Mo", "Mo", "Mo", "N", "N", "Mo", "N", "Mo", "Mo", "Mo", "Mo", "N", "Mo", "Mo", "Mo", "Mo", "Mo", "Mo", "N", "N", "N", "N", "N", "N", "Mo", "Mo", "Mo", "Mo", "Mo", "Mo", "Mo", "Mo", "Mo", "Mo", "Mo", "Mo", "N", "N", "N", "N", "N", "N", "Mo", "Mo", "Mo"], "cartesian_positions_angstrom": [[0.271, 6.124, -14.902], [0.216, 10.274, -14.925], [0.143, 2.054, -14.859], [-2.519, 8.201, -14.055], [2.072, 8.161, -14.019], [-2.642, 6.062, -13.936], [1.987, 4.213, -13.89], [-0.592, 8.177, -13.232], [-0.795, 6.171, -13.062], [-0.694, 4.057, -13.055], [-0.789, 10.208, -13.002], [-0.709, 2.059, -12.951], [3.862, 6.207, -12.936], [1.126, 10.186, -12.331], [1.077, 6.192, -12.232], [1.18, 8.189, -12.171], [1.115, 4.126, -12.023], [-3.439, 6.104, -11.962], [2.967, 6.221, -10.899], [0.075, 6.242, -10.485], [-1.6, 3.437, -10.354], [1.474, 3.39, -10.287], [-1.523, 8.46, -10.119], [0.106, 9.477, -10.117], [-0.046, 2.339, -9.984], [-0.19, 0.519, -9.513], [1.593, 8.49, -9.526], [1.538, 6.608, -9.355], [-1.375, 6.664, -9.346], [-0.015, 10.899, -8.864], [-1.541, 4.741, -8.864], [1.558, 4.647, -8.85], [-3.045, 6.804, -8.303], [3.035, 6.73, -8.083], [0.019, 6.747, -7.99], [-3.03, 4.848, -7.462], [3.039, 4.81, -7.412], [-0.008, 4.81, -7.42], [-1.502, 9.02, -7.21], [-0.011, 2.909, -7.176], [1.512, 9.11, -6.993], [-3.043, 8.07, -6.844], [3.023, 8.103, -6.78], [0.012, 8.108, -6.72], [-1.529, 5.217, -6.282], [0.008, 11.339, -6.288], [1.521, 5.157, -6.28], [3.039, 7.591, -5.035], [-0.005, 7.581, -5.001], [-3.036, 7.622, -5.074], [-1.519, 4.751, -4.484], [0.0, 10.878, -4.484], [1.519, 4.751, -4.484], [-1.519, 9.885, -4.196], [0.0, 3.757, -4.196], [1.519, 9.885, -4.196], [-1.519, 7.976, -3.866], [0.0, 1.848, -3.866], [1.519, 7.976, -3.866], [-1.519, 6.085, -3.178], [0.0, 12.213, -3.178], [1.519, 6.085, -3.178], [3.038, 8.141, -2.462], [0.0, 8.141, -2.462], [-3.038, 8.141, -2.462], [3.038, 6.251, -1.775], [0.0, 6.251, -1.775], [-3.038, 6.251, -1.775], [3.038, 4.341, -1.445], [0.0, 4.341, -1.445], [-3.038, 4.341, -1.445], [-1.519, 3.348, -1.156], [0.0, 9.476, -1.156], [1.519, 3.348, -1.156], [-1.519, 6.604, -0.616], [0.0, 0.476, -0.616], [1.519, 6.604, -0.616], [-1.519, 2.88, 0.616], [0.0, 9.008, 0.616], [1.519, 2.88, 0.616], [-1.519, 6.136, 1.156], [0.0, 0.008, 1.156], [1.519, 6.136, 1.156], [3.038, 5.143, 1.445], [0.0, 5.143, 1.445], [-3.038, 5.143, 1.445], [-1.519, 9.361, 1.775], [0.0, 3.233, 1.775], [1.519, 9.361, 1.775], [-1.519, 7.471, 2.462], [0.0, 1.343, 2.462], [1.519, 7.471, 2.462], [-1.519, 3.399, 3.178], [0.0, 9.527, 3.178], [1.519, 3.399, 3.178], [3.038, 7.636, 3.866], [0.0, 7.636, 3.866], [-3.038, 7.636, 3.866], [3.038, 5.727, 4.196], [0.0, 5.727, 4.196], [-3.038, 5.727, 4.196], [-1.519, 4.734, 4.484], [0.0, 10.861, 4.484], [1.519, 4.734, 4.484], [-1.521, 8.022, 5.036], [-0.002, 1.864, 5.074], [1.524, 8.032, 5.002], [-1.511, 4.268, 6.282], [-0.003, 10.454, 6.281], [1.51, 4.271, 6.287], [1.508, 7.506, 6.722], [-1.502, 7.51, 6.78], [0.006, 1.415, 6.844], [0.008, 6.501, 6.99], [-3.026, 6.575, 7.175], [3.023, 6.592, 7.21], [3.036, 4.674, 7.41], [-3.032, 4.674, 7.42], [-0.01, 4.635, 7.46], [1.502, 8.867, 7.992], [-1.516, 8.885, 8.08], [0.006, 2.682, 8.3], [-0.038, 10.965, 8.85], [1.532, 4.716, 8.861], [-1.497, 4.743, 8.865], [-1.663, 2.822, 9.35], [-0.018, 9.008, 9.357], [-0.071, 7.126, 9.517], [1.708, 2.839, 9.515], [-2.995, 7.145, 9.981], [3.043, 7.152, 10.119], [1.413, 6.137, 10.111], [0.044, 12.222, 10.287], [-1.435, 6.052, 10.346], [1.447, 9.364, 10.497], [-1.454, 9.385, 10.895], [0.383, 3.378, 11.944], [0.39, 11.482, 12.024], [0.313, 7.417, 12.171], [0.426, 9.414, 12.232], [0.386, 5.429, 12.326], [2.188, 3.273, 12.938], [-2.354, 7.417, 12.95], [2.291, 5.391, 12.999], [-2.366, 5.422, 13.057], [-2.268, 3.302, 13.075], [2.093, 7.42, 13.232], [-0.485, 11.392, 13.893], [-0.408, 3.421, 13.915], [-0.579, 7.451, 14.017], [-0.544, 1.279, 14.052], [-3.209, 7.422, 14.863], [1.213, 9.481, 14.903], [1.278, 5.333, 14.931], [-1.562, 9.46, 15.703], [2.894, 7.414, 15.919], [-1.575, 5.368, 15.7], [-1.422, 3.327, 15.871], [-1.39, 7.41, 15.997], [3.156, 5.37, 15.932], [0.272, 1.285, 16.763], [0.252, 5.365, 16.778], [0.25, 9.463, 16.785], [0.431, 3.328, 16.949], [0.453, 7.417, 16.954], [0.449, 11.499, 16.965], [2.142, 9.433, 17.788], [-2.47, 7.398, 17.786], [2.12, 5.417, 17.784], [-0.486, 9.477, 18.746], [-0.541, 1.311, 18.742], [-0.515, 5.326, 18.746], [1.15, 3.327, 19.569], [1.174, 7.417, 19.575], [-3.398, 5.375, 19.558], [1.327, 9.459, 19.764], [-3.206, 7.408, 19.747], [1.351, 5.376, 19.749], [3.023, 7.419, 20.649], [-1.552, 5.375, 20.597], [-1.566, 9.462, 20.534], [-1.295, 3.333, 20.604], [-1.39, 7.414, 20.826], [3.181, 5.378, 20.822]]}, "structure_relaxed_in_r2scan": {"lattice_angstrom": [[4.557, 6.128, 0.0], [-4.557, 6.128, 0.0], [-0.185, -4.832, 36.562]], "species": ["Mo", "Mo", "Mo", "N", "Mo", "Mo", "Mo", "Mo", "N", "Mo", "N", "N", "Mo", "Mo", "Mo", "N", "N", "O", "O", "O", "Ga", "Ga", "O", "Ga", "O", "Ga", "O", "Ga", "Ga", "O", "O", "O", "O", "O", "O", "Ga", "Ga", "Ga", "O", "O", "O", "Ga", "Ga", "Ga", "O", "O", "O", "O", "O", "O", "Ga", "Ga", "Ga", "O", "O", "O", "Ga", "Ga", "Ga", "O", "O", "O", "O", "O", "O", "Ga", "Ga", "Ga", "O", "O", "O", "Ga", "Ga", "Ga", "O", "O", "O", "O", "O", "O", "Ga", "Ga", "Ga", "O", "O", "O", "Ga", "Ga", "Ga", "O", "O", "O", "O", "O", "O", "Ga", "Ga", "Ga", "O", "O", "O", "Ga", "Ga", "Ga", "O", "O", "O", "O", "O", "O", "Ga", "Ga", "Ga", "O", "O", "O", "Ga", "Ga", "Ga", "O", "O", "O", "O", "O", "O", "Ga", "Ga", "O", "Ga", "O", "O", "Ga", "Ga", "Ga", "O", "O", "O", "N", "N", "Mo", "Mo", "Mo", "N", "N", "Mo", "N", "Mo", "Mo", "Mo", "Mo", "N", "Mo", "Mo", "Mo", "Mo", "Mo", "Mo", "N", "N", "N", "N", "N", "N", "Mo", "Mo", "Mo", "Mo", "Mo", "Mo", "Mo", "Mo", "Mo", "Mo", "Mo", "Mo", "N", "N", "N", "N", "N", "N", "Mo", "Mo", "Mo"], "cartesian_positions_angstrom": [[0.444, 6.083, -14.886], [0.393, 10.282, -14.911], [0.3, 2.065, -14.93], [-2.386, 8.181, -14.109], [2.086, 8.149, -14.095], [-2.565, 6.042, -13.98], [2.051, 4.184, -13.906], [-0.452, 8.172, -13.198], [-0.675, 6.133, -13.11], [-0.644, 4.032, -13.108], [-0.663, 10.225, -13.082], [-0.628, 2.049, -13.059], [3.866, 6.214, -13.058], [1.244, 10.11, -12.328], [1.179, 6.233, -12.25], [1.347, 8.185, -12.161], [1.17, 4.134, -12.05], [-3.415, 6.074, -12.119], [2.968, 6.214, -10.831], [0.082, 6.266, -10.5], [-1.61, 3.414, -10.312], [1.474, 3.399, -10.306], [-1.544, 8.46, -10.08], [0.09, 9.513, -10.144], [-0.033, 2.335, -9.955], [-0.205, 0.512, -9.502], [1.571, 8.502, -9.469], [1.542, 6.62, -9.374], [-1.357, 6.674, -9.359], [-0.02, 10.902, -8.808], [-1.53, 4.75, -8.832], [1.541, 4.65, -8.828], [-3.04, 6.796, -8.266], [3.031, 6.736, -8.055], [0.014, 6.755, -7.975], [-3.033, 4.868, -7.462], [3.039, 4.822, -7.415], [-0.003, 4.822, -7.433], [-1.508, 9.038, -7.152], [-0.01, 2.922, -7.125], [1.514, 9.132, -6.941], [-3.044, 8.072, -6.847], [3.018, 8.113, -6.781], [0.016, 8.119, -6.73], [-1.524, 5.22, -6.263], [0.004, 11.355, -6.26], [1.521, 5.166, -6.264], [3.038, 7.608, -5.019], [-0.003, 7.601, -4.99], [-3.036, 7.637, -5.056], [-1.519, 4.751, -4.484], [0.0, 10.878, -4.484], [1.519, 4.751, -4.484], [-1.519, 9.885, -4.196], [0.0, 3.757, -4.196], [1.519, 9.885, -4.196], [-1.519, 7.976, -3.866], [0.0, 1.848, -3.866], [1.519, 7.976, -3.866], [-1.519, 6.085, -3.178], [0.0, 12.213, -3.178], [1.519, 6.085, -3.178], [3.038, 8.141, -2.462], [0.0, 8.141, -2.462], [-3.038, 8.141, -2.462], [3.038, 6.251, -1.775], [0.0, 6.251, -1.775], [-3.038, 6.251, -1.775], [3.038, 4.341, -1.445], [0.0, 4.341, -1.445], [-3.038, 4.341, -1.445], [-1.519, 3.348, -1.156], [0.0, 9.476, -1.156], [1.519, 3.348, -1.156], [-1.519, 6.604, -0.616], [0.0, 0.476, -0.616], [1.519, 6.604, -0.616], [-1.519, 2.88, 0.616], [0.0, 9.008, 0.616], [1.519, 2.88, 0.616], [-1.519, 6.136, 1.156], [0.0, 0.008, 1.156], [1.519, 6.136, 1.156], [3.038, 5.143, 1.445], [0.0, 5.143, 1.445], [-3.038, 5.143, 1.445], [-1.519, 9.361, 1.775], [0.0, 3.233, 1.775], [1.519, 9.361, 1.775], [-1.519, 7.471, 2.462], [0.0, 1.343, 2.462], [1.519, 7.471, 2.462], [-1.519, 3.399, 3.178], [0.0, 9.527, 3.178], [1.519, 3.399, 3.178], [3.038, 7.636, 3.866], [0.0, 7.636, 3.866], [-3.038, 7.636, 3.866], [3.038, 5.727, 4.196], [0.0, 5.727, 4.196], [-3.038, 5.727, 4.196], [-1.519, 4.734, 4.484], [0.0, 10.861, 4.484], [1.519, 4.734, 4.484], [-1.518, 8.001, 5.019], [-0.001, 1.846, 5.056], [1.524, 8.01, 4.99], [-1.511, 4.262, 6.262], [0.002, 10.446, 6.264], [1.518, 4.257, 6.26], [1.509, 7.491, 6.729], [-1.493, 7.495, 6.781], [0.01, 1.411, 6.847], [0.012, 6.477, 6.938], [-3.024, 6.56, 7.125], [3.034, 6.57, 7.154], [3.043, 4.658, 7.417], [-3.028, 4.661, 7.433], [-0.0, 4.614, 7.462], [1.512, 8.856, 7.973], [-1.504, 8.87, 8.055], [0.008, 2.685, 8.265], [-0.009, 10.964, 8.828], [1.548, 4.709, 8.812], [-1.498, 4.735, 8.833], [-1.67, 2.808, 9.354], [-0.013, 8.992, 9.373], [-0.037, 7.113, 9.476], [1.736, 2.845, 9.505], [-2.989, 7.15, 9.955], [3.081, 7.151, 10.081], [1.446, 6.101, 10.144], [0.063, 12.213, 10.307], [-1.413, 6.07, 10.314], [1.449, 9.348, 10.492], [-1.434, 9.389, 10.835], [0.403, 3.408, 12.113], [0.374, 11.475, 12.049], [0.199, 7.424, 12.16], [0.367, 9.377, 12.249], [0.301, 5.498, 12.327], [2.237, 3.267, 13.053], [-2.382, 7.432, 13.057], [2.209, 5.385, 13.079], [-2.368, 5.45, 13.105], [-2.335, 3.349, 13.106], [1.999, 7.438, 13.196], [-0.505, 11.426, 13.905], [-0.445, 3.439, 13.978], [-0.539, 7.46, 14.094], [-0.623, 1.3, 14.106], [-3.308, 7.416, 14.928], [1.105, 9.526, 14.884], [1.157, 5.327, 14.91], [-1.652, 9.476, 15.669], [2.792, 7.441, 15.916], [-1.69, 5.386, 15.704], [-1.544, 3.356, 15.903], [-1.456, 7.437, 16.035], [3.039, 5.376, 15.933], [0.158, 1.3, 16.794], [0.104, 5.398, 16.806], [0.148, 9.478, 16.819], [0.337, 3.351, 16.9], [0.381, 7.447, 16.957], [0.362, 11.511, 16.925], [2.094, 9.464, 17.846], [-2.551, 7.411, 17.791], [2.003, 5.446, 17.798], [-0.642, 9.494, 18.768], [-0.727, 1.313, 18.714], [-0.637, 5.33, 18.762], [0.986, 3.33, 19.602], [1.028, 7.425, 19.661], [-3.554, 5.393, 19.636], [1.207, 9.476, 19.766], [-3.339, 7.427, 19.741], [1.261, 5.378, 19.755], [2.91, 7.42, 20.656], [-1.673, 5.4, 20.628], [-1.737, 9.468, 20.526], [-1.428, 3.336, 20.643], [-1.54, 7.428, 20.89], [3.056, 5.391, 20.855]]}}, {"contact_face": "(001)", "contact_strains_percent": [1.8, 1.0], "area_angstrom2": 74.5, "formula": "Ga64Mo64N34O96", "electron_barrier_eV": 0.2, "hole_barrier_eV": 3.98, "interface_energy_J_per_m2": 1.47, "rough_electron_barriers_at_the_semiconductors_upper_and_lower_faces_from_the_field_in_its_middle_eV": [0.08, 0.33], "k_mesh": [4, 2, 1], "largest_force_eV_per_angstrom": 0.234, "relaxation_settled": false, "thickest_mixed_layer_angstrom": 0.0, "contact_atoms": 98, "contact_atoms_over_3.6_angstrom_from_the_semiconductors": 72, "structure_from_the_learned_potential": {"lattice_angstrom": [[-6.077, 0.0, 0.0], [0.0, -12.256, 0.0], [1.366, -0.9, 39.206]], "species": ["N", "N", "N", "Mo", "N", "Mo", "Mo", "Mo", "Mo", "Mo", "Mo", "Mo", "Mo", "Mo", "Mo", "Mo", "Mo", "Mo", "Mo", "N", "N", "N", "Mo", "N", "N", "O", "O", "O", "O", "O", "O", "Ga", "Ga", "Ga", "Ga", "O", "O", "Ga", "Ga", "Ga", "Ga", "O", "O", "O", "O", "O", "O", "O", "O", "Ga", "Ga", "Ga", "Ga", "O", "O", "O", "O", "Ga", "Ga", "Ga", "Ga", "O", "O", "O", "O", "O", "O", "O", "O", "Ga", "Ga", "Ga", "Ga", "O", "O", "O", "O", "Ga", "Ga", "Ga", "Ga", "O", "O", "O", "O", "O", "O", "O", "O", "Ga", "Ga", "Ga", "Ga", "O", "O", "O", "O", "Ga", "Ga", "Ga", "Ga", "O", "O", "O", "O", "O", "O", "O", "O", "Ga", "Ga", "Ga", "Ga", "O", "O", "O", "O", "Ga", "Ga", "Ga", "Ga", "O", "O", "O", "O", "O", "O", "O", "O", "Ga", "Ga", "Ga", "Ga", "O", "O", "O", "O", "Ga", "Ga", "Ga", "Ga", "O", "O", "O", "O", "O", "O", "O", "O", "Ga", "Ga", "Ga", "Ga", "O", "O", "O", "O", "Ga", "Ga", "Ga", "Ga", "O", "O", "O", "O", "O", "O", "O", "O", "Ga", "Ga", "Ga", "Ga", "O", "Ga", "Ga", "O", "O", "O", "Ga", "Ga", "O", "O", "O", "O", "N", "N", "Mo", "Mo", "Mo", "N", "Mo", "Mo", "N", "Mo", "Mo", "N", "Mo", "Mo", "Mo", "Mo", "Mo", "Mo", "Mo", "N", "Mo", "N", "N", "N", "Mo", "Mo", "Mo", "Mo", "Mo", "N", "N", "N", "N", "Mo", "Mo", "Mo", "Mo", "Mo", "Mo", "Mo", "Mo", "N", "N", "N", "N", "Mo", "Mo", "Mo", "Mo", "Mo", "Mo", "Mo", "Mo", "N", "N", "N", "N", "Mo", "Mo", "Mo", "Mo", "Mo", "Mo", "Mo", "Mo", "N", "N", "N", "N", "Mo", "Mo", "Mo", "Mo"], "cartesian_positions_angstrom": [[-5.211, -2.865, -15.004], [-5.272, -8.949, -14.969], [-2.199, -5.922, -14.924], [-0.648, -4.412, -14.822], [-2.19, -12.025, -14.87], [-3.743, -1.33, -14.791], [-3.753, -7.432, -14.759], [-3.861, -10.542, -14.744], [-0.61, -10.584, -14.72], [-0.62, -1.303, -14.672], [-3.785, -4.461, -14.626], [-0.686, -7.431, -14.594], [-2.121, -2.829, -13.001], [-5.349, -2.831, -12.914], [-5.39, -5.964, -12.891], [-2.076, -8.941, -12.846], [-4.979, -9.022, -12.841], [-2.269, -5.98, -12.81], [-5.111, -12.099, -12.816], [-0.716, -4.405, -12.763], [-3.438, -10.6, -12.76], [-3.627, -1.362, -12.729], [-1.785, -12.134, -12.742], [-3.724, -7.393, -12.669], [-0.53, -10.45, -12.659], [-2.268, -2.866, -10.893], [-5.268, -2.887, -10.843], [-5.598, -5.868, -10.783], [-2.564, -5.737, -10.767], [-4.7, -12.293, -10.658], [-1.63, -12.3, -10.64], [-0.764, -1.846, -10.573], [-3.799, -1.818, -10.534], [-1.528, -8.934, -10.321], [-4.619, -9.004, -10.29], [-3.053, -9.925, -9.762], [-0.074, -9.943, -9.686], [-1.086, -5.883, -9.656], [-4.139, -5.916, -9.646], [-0.034, -11.734, -9.325], [-3.068, -11.699, -9.312], [-1.407, -7.61, -8.92], [-4.445, -7.644, -8.897], [-0.195, -1.378, -8.832], [-3.223, -1.358, -8.816], [-6.032, -5.518, -8.18], [-3.011, -5.53, -8.171], [-4.61, -11.612, -8.025], [-1.579, -11.626, -8.015], [-6.034, -7.403, -7.43], [-3.001, -7.406, -7.427], [-1.552, -1.314, -7.393], [-4.589, -1.309, -7.385], [-1.563, -3.238, -7.28], [-4.597, -3.233, -7.275], [-3.023, -9.283, -7.07], [-6.064, -9.274, -7.049], [-3.081, -4.197, -6.851], [-0.04, -4.189, -6.852], [-1.507, -10.252, -6.753], [-4.548, -10.246, -6.749], [-4.535, -7.026, -6.283], [-3.057, -0.982, -6.27], [-1.496, -7.029, -6.288], [-0.02, -0.981, -6.274], [-4.554, -10.796, -5.021], [-3.046, -4.615, -5.07], [-1.516, -10.795, -5.021], [-0.008, -4.615, -5.072], [-4.557, -7.505, -4.484], [-3.038, -1.377, -4.484], [-1.519, -7.505, -4.484], [0.0, -1.377, -4.484], [-4.557, -2.371, -4.196], [-3.038, -8.498, -4.196], [-1.519, -2.371, -4.196], [0.0, -8.498, -4.196], [-4.557, -4.28, -3.866], [-3.038, -10.408, -3.866], [-1.519, -4.28, -3.866], [0.0, -10.408, -3.866], [-4.557, -6.171, -3.178], [-3.038, -0.043, -3.178], [-1.519, -6.171, -3.178], [0.0, -0.043, -3.178], [-4.557, -10.242, -2.462], [-3.038, -4.115, -2.462], [-1.519, -10.242, -2.462], [0.0, -4.115, -2.462], [-4.557, -12.133, -1.775], [-3.038, -6.005, -1.775], [-1.519, -12.133, -1.775], [0.0, -6.005, -1.775], [-4.557, -1.787, -1.445], [-3.038, -7.915, -1.445], [-1.519, -1.787, -1.445], [0.0, -7.915, -1.445], [-4.557, -8.908, -1.156], [-3.038, -2.78, -1.156], [-1.519, -8.908, -1.156], [0.0, -2.78, -1.156], [-4.557, -5.652, -0.616], [-3.038, -11.78, -0.616], [-1.519, -5.652, -0.616], [0.0, -11.78, -0.616], [-4.557, -9.376, 0.616], [-3.038, -3.248, 0.616], [-1.519, -9.376, 0.616], [0.0, -3.248, 0.616], [-4.557, -6.119, 1.156], [-3.038, -12.247, 1.156], [-1.519, -6.119, 1.156], [0.0, -12.247, 1.156], [-4.557, -0.985, 1.445], [-3.038, -7.113, 1.445], [-1.519, -0.985, 1.445], [0.0, -7.113, 1.445], [-4.557, -2.894, 1.775], [-3.038, -9.022, 1.775], [-1.519, -2.894, 1.775], [0.0, -9.022, 1.775], [-4.557, -4.785, 2.462], [-3.038, -10.913, 2.462], [-1.519, -4.785, 2.462], [0.0, -10.913, 2.462], [-4.557, -8.857, 3.178], [-3.038, -2.729, 3.178], [-1.519, -8.857, 3.178], [0.0, -2.729, 3.178], [-4.557, -10.747, 3.866], [-3.038, -4.619, 3.866], [-1.519, -10.747, 3.866], [0.0, -4.619, 3.866], [-4.557, -0.401, 4.196], [-3.038, -6.529, 4.196], [-1.519, -0.401, 4.196], [0.0, -6.529, 4.196], [-4.557, -7.522, 4.484], [-3.038, -1.394, 4.484], [-1.519, -7.522, 4.484], [0.0, -1.394, 4.484], [-4.556, -4.238, 5.038], [-3.04, -10.382, 5.041], [-1.515, -4.25, 5.048], [-0.004, -10.39, 5.049], [-4.539, -7.968, 6.277], [-3.054, -1.85, 6.286], [-1.496, -7.968, 6.276], [-0.025, -1.848, 6.287], [-3.053, -10.855, 6.788], [-0.012, -10.856, 6.803], [-4.544, -4.696, 6.792], [-1.505, -4.707, 6.809], [-3.028, -5.657, 7.176], [-6.055, -5.66, 7.184], [-4.57, -11.814, 7.189], [-1.538, -11.813, 7.2], [-2.996, -7.575, 7.396], [-6.046, -7.574, 7.409], [-4.6, -1.482, 7.418], [-1.55, -1.473, 7.431], [-6.051, -9.525, 8.129], [-3.009, -9.539, 8.124], [-1.548, -3.406, 8.177], [-4.596, -3.421, 8.171], [-4.426, -7.39, 8.765], [-1.429, -7.37, 8.786], [-3.191, -1.292, 8.805], [-0.098, -1.296, 8.842], [-1.42, -9.333, 9.435], [-4.442, -9.314, 9.504], [-3.136, -3.224, 9.532], [-0.123, -3.229, 9.545], [-4.812, -11.187, 10.15], [-4.294, -6.214, 10.156], [-3.36, -0.083, 10.156], [-1.775, -11.335, 10.19], [-2.828, -5.094, 10.22], [-5.877, -5.205, 10.244], [-0.295, -0.26, 10.369], [-1.242, -6.463, 10.401], [-5.92, -8.629, 10.488], [-2.834, -8.815, 10.54], [-1.716, -2.554, 10.603], [-4.71, -2.813, 10.656], [-4.074, -6.817, 12.121], [-3.604, -0.614, 12.142], [-5.719, -8.249, 12.443], [-5.083, -2.111, 12.494], [-2.486, -8.377, 12.5], [-0.879, -9.893, 12.497], [-2.443, -5.51, 12.54], [-5.311, -11.451, 12.535], [-4.196, -9.686, 12.573], [-1.952, -11.571, 12.586], [-2.115, -2.308, 12.626], [-0.784, -3.808, 12.64], [-5.566, -5.323, 12.683], [-3.907, -6.825, 14.326], [-3.842, -0.73, 14.329], [-3.809, -3.743, 14.305], [-0.855, -6.843, 14.367], [-0.714, -0.76, 14.367], [-3.66, -9.931, 14.45], [-5.337, -2.265, 14.548], [-0.861, -9.855, 14.53], [-2.361, -5.325, 14.582], [-5.376, -8.362, 14.599], [-2.289, -11.506, 14.624], [-0.856, -3.777, 14.701], [-2.303, -2.263, 16.446], [-5.334, -11.444, 16.445], [-2.327, -8.401, 16.416], [-5.354, -5.295, 16.468], [-3.853, -3.751, 16.416], [-0.807, -0.684, 16.465], [-3.874, -9.856, 16.532], [-0.826, -6.822, 16.479], [-2.427, -5.392, 16.649], [-5.475, -2.354, 16.634], [-2.428, -11.514, 16.666], [-5.496, -8.454, 16.667], [-0.884, -3.83, 18.287], [-3.894, -0.752, 18.315], [-0.885, -9.958, 18.279], [-3.909, -6.882, 18.318], [-2.53, -8.538, 18.488], [-5.568, -5.476, 18.51], [-2.53, -2.43, 18.508], [-5.568, -11.614, 18.491], [-0.955, -6.952, 18.561], [-4.001, -3.926, 18.486], [-0.963, -0.845, 18.525], [-4.002, -10.034, 18.562], [-2.46, -5.46, 20.388], [-5.534, -2.379, 20.388], [-2.462, -11.568, 20.309], [-5.519, -8.513, 20.396], [-4.041, -7.017, 20.4], [-1.01, -3.956, 20.373], [-4.041, -0.894, 20.398], [-1.0, -10.088, 20.362], [-2.396, -8.42, 20.573], [-5.456, -5.371, 20.589], [-2.387, -2.283, 20.591], [-5.43, -11.493, 20.58], [-0.901, -6.92, 22.238], [-3.944, -3.86, 22.193], [-0.915, -0.804, 22.25], [-3.943, -9.997, 22.213], [-2.298, -11.418, 22.347], [-5.349, -8.351, 22.469], [-2.312, -5.276, 22.464], [-5.352, -2.208, 22.438], [-0.798, -9.864, 22.396], [-3.851, -6.827, 22.463], [-0.813, -3.742, 22.428], [-3.849, -0.696, 22.473]]}, "structure_relaxed_in_r2scan": {"lattice_angstrom": [[-6.077, 0.0, 0.0], [0.0, -12.256, 0.0], [1.354, -0.968, 39.188]], "species": ["N", "N", "N", "Mo", "N", "Mo", "Mo", "Mo", "Mo", "Mo", "Mo", "Mo", "Mo", "Mo", "Mo", "Mo", "Mo", "Mo", "Mo", "N", "N", "N", "Mo", "N", "N", "O", "O", "O", "O", "O", "O", "Ga", "Ga", "Ga", "Ga", "O", "O", "Ga", "Ga", "Ga", "Ga", "O", "O", "O", "O", "O", "O", "O", "O", "Ga", "Ga", "Ga", "Ga", "O", "O", "O", "O", "Ga", "Ga", "Ga", "Ga", "O", "O", "O", "O", "O", "O", "O", "O", "Ga", "Ga", "Ga", "Ga", "O", "O", "O", "O", "Ga", "Ga", "Ga", "Ga", "O", "O", "O", "O", "O", "O", "O", "O", "Ga", "Ga", "Ga", "Ga", "O", "O", "O", "O", "Ga", "Ga", "Ga", "Ga", "O", "O", "O", "O", "O", "O", "O", "O", "Ga", "Ga", "Ga", "Ga", "O", "O", "O", "O", "Ga", "Ga", "Ga", "Ga", "O", "O", "O", "O", "O", "O", "O", "O", "Ga", "Ga", "Ga", "Ga", "O", "O", "O", "O", "Ga", "Ga", "Ga", "Ga", "O", "O", "O", "O", "O", "O", "O", "O", "Ga", "Ga", "Ga", "Ga", "O", "O", "O", "O", "Ga", "Ga", "Ga", "Ga", "O", "O", "O", "O", "O", "O", "O", "O", "Ga", "Ga", "Ga", "Ga", "O", "Ga", "Ga", "O", "O", "O", "Ga", "Ga", "O", "O", "O", "O", "N", "N", "Mo", "Mo", "Mo", "N", "Mo", "Mo", "N", "Mo", "Mo", "N", "Mo", "Mo", "Mo", "Mo", "Mo", "Mo", "Mo", "N", "Mo", "N", "N", "N", "Mo", "Mo", "Mo", "Mo", "Mo", "N", "N", "N", "N", "Mo", "Mo", "Mo", "Mo", "Mo", "Mo", "Mo", "Mo", "N", "N", "N", "N", "Mo", "Mo", "Mo", "Mo", "Mo", "Mo", "Mo", "Mo", "N", "N", "N", "N", "Mo", "Mo", "Mo", "Mo", "Mo", "Mo", "Mo", "Mo", "N", "N", "N", "N", "Mo", "Mo", "Mo", "Mo"], "cartesian_positions_angstrom": [[-5.126, -2.811, -15.002], [-5.185, -8.89, -14.993], [-2.123, -5.864, -14.933], [-0.542, -4.338, -14.89], [-2.11, -12.005, -14.818], [-3.635, -1.256, -14.864], [-3.699, -7.341, -14.818], [-3.659, -10.366, -14.718], [-0.581, -10.485, -14.804], [-0.6, -1.33, -14.651], [-3.724, -4.426, -14.632], [-0.587, -7.312, -14.62], [-2.152, -2.845, -13.044], [-5.307, -2.843, -12.939], [-5.275, -5.861, -12.937], [-1.973, -8.902, -12.91], [-4.806, -8.969, -12.859], [-2.224, -5.889, -12.856], [-4.923, -12.02, -12.834], [-0.682, -4.392, -12.809], [-3.345, -10.586, -12.7], [-3.64, -1.413, -12.789], [-1.56, -11.98, -12.768], [-3.632, -7.322, -12.705], [-0.386, -10.3, -12.711], [-2.254, -2.828, -10.91], [-5.278, -2.834, -10.854], [-5.489, -5.811, -10.785], [-2.463, -5.709, -10.751], [-4.565, -12.275, -10.631], [-1.503, -12.287, -10.634], [-0.757, -1.86, -10.513], [-3.779, -1.826, -10.525], [-1.531, -8.963, -10.338], [-4.568, -9.002, -10.289], [-3.037, -9.925, -9.681], [-0.034, -9.932, -9.701], [-0.967, -5.922, -9.705], [-4.018, -5.932, -9.686], [0.001, -11.717, -9.34], [-3.046, -11.705, -9.332], [-1.364, -7.606, -8.897], [-4.398, -7.627, -8.88], [-0.14, -1.37, -8.791], [-3.174, -1.356, -8.796], [-6.065, -5.509, -8.15], [-3.042, -5.518, -8.126], [-4.599, -11.615, -8.009], [-1.557, -11.621, -8.009], [-6.029, -7.382, -7.432], [-2.992, -7.381, -7.419], [-1.544, -1.284, -7.385], [-4.584, -1.286, -7.385], [-1.564, -3.207, -7.225], [-4.601, -3.206, -7.222], [-3.011, -9.261, -7.014], [-6.051, -9.263, -7.026], [-3.083, -4.179, -6.85], [-0.044, -4.179, -6.855], [-1.495, -10.243, -6.765], [-4.535, -10.24, -6.759], [-4.536, -7.019, -6.261], [-3.052, -0.954, -6.249], [-1.49, -7.019, -6.265], [-0.014, -0.952, -6.247], [-4.552, -10.776, -5.008], [-3.045, -4.598, -5.051], [-1.514, -10.776, -5.01], [-0.006, -4.597, -5.055], [-4.557, -7.505, -4.484], [-3.038, -1.377, -4.484], [-1.519, -7.505, -4.484], [0.0, -1.377, -4.484], [-4.557, -2.371, -4.196], [-3.038, -8.498, -4.196], [-1.519, -2.371, -4.196], [0.0, -8.498, -4.196], [-4.557, -4.28, -3.866], [-3.038, -10.408, -3.866], [-1.519, -4.28, -3.866], [0.0, -10.408, -3.866], [-4.557, -6.171, -3.178], [-3.038, -0.043, -3.178], [-1.519, -6.171, -3.178], [0.0, -0.043, -3.178], [-4.557, -10.242, -2.462], [-3.038, -4.115, -2.462], [-1.519, -10.242, -2.462], [0.0, -4.115, -2.462], [-4.557, -12.133, -1.775], [-3.038, -6.005, -1.775], [-1.519, -12.133, -1.775], [0.0, -6.005, -1.775], [-4.557, -1.787, -1.445], [-3.038, -7.915, -1.445], [-1.519, -1.787, -1.445], [0.0, -7.915, -1.445], [-4.557, -8.908, -1.156], [-3.038, -2.78, -1.156], [-1.519, -8.908, -1.156], [0.0, -2.78, -1.156], [-4.557, -5.652, -0.616], [-3.038, -11.78, -0.616], [-1.519, -5.652, -0.616], [0.0, -11.78, -0.616], [-4.557, -9.376, 0.616], [-3.038, -3.248, 0.616], [-1.519, -9.376, 0.616], [0.0, -3.248, 0.616], [-4.557, -6.119, 1.156], [-3.038, -12.247, 1.156], [-1.519, -6.119, 1.156], [0.0, -12.247, 1.156], [-4.557, -0.985, 1.445], [-3.038, -7.113, 1.445], [-1.519, -0.985, 1.445], [0.0, -7.113, 1.445], [-4.557, -2.894, 1.775], [-3.038, -9.022, 1.775], [-1.519, -2.894, 1.775], [0.0, -9.022, 1.775], [-4.557, -4.785, 2.462], [-3.038, -10.913, 2.462], [-1.519, -4.785, 2.462], [0.0, -10.913, 2.462], [-4.557, -8.857, 3.178], [-3.038, -2.729, 3.178], [-1.519, -8.857, 3.178], [0.0, -2.729, 3.178], [-4.557, -10.747, 3.866], [-3.038, -4.619, 3.866], [-1.519, -10.747, 3.866], [0.0, -4.619, 3.866], [-4.557, -0.401, 4.196], [-3.038, -6.529, 4.196], [-1.519, -0.401, 4.196], [0.0, -6.529, 4.196], [-4.557, -7.522, 4.484], [-3.038, -1.394, 4.484], [-1.519, -7.522, 4.484], [0.0, -1.394, 4.484], [-4.555, -4.259, 5.018], [-3.04, -10.402, 5.023], [-1.515, -4.27, 5.03], [-0.003, -10.408, 5.03], [-4.541, -7.985, 6.253], [-3.056, -1.857, 6.265], [-1.496, -7.984, 6.251], [-0.024, -1.86, 6.265], [-3.057, -10.861, 6.792], [-0.018, -10.864, 6.804], [-4.538, -4.705, 6.792], [-1.499, -4.714, 6.812], [-3.021, -5.679, 7.121], [-6.051, -5.685, 7.123], [-4.576, -11.832, 7.14], [-1.541, -11.835, 7.143], [-2.99, -7.6, 7.4], [-6.047, -7.6, 7.415], [-4.605, -1.504, 7.431], [-1.551, -1.494, 7.439], [-6.067, -9.538, 8.113], [-3.016, -9.545, 8.108], [-1.539, -3.415, 8.159], [-4.578, -3.425, 8.145], [-4.444, -7.404, 8.723], [-1.452, -7.379, 8.76], [-3.154, -1.297, 8.774], [-0.086, -1.303, 8.808], [-1.422, -9.336, 9.46], [-4.446, -9.325, 9.514], [-3.144, -3.227, 9.542], [-0.128, -3.235, 9.561], [-4.75, -11.176, 10.12], [-4.349, -6.214, 10.12], [-3.288, -0.074, 10.139], [-1.712, -11.307, 10.154], [-2.877, -5.085, 10.195], [-5.908, -5.158, 10.166], [-0.222, -0.238, 10.366], [-1.278, -6.405, 10.382], [-5.937, -8.62, 10.468], [-2.868, -8.858, 10.55], [-1.702, -2.606, 10.603], [-4.703, -2.768, 10.628], [-4.121, -6.776, 12.024], [-3.495, -0.635, 12.06], [-5.73, -8.248, 12.46], [-5.06, -2.029, 12.475], [-2.565, -8.525, 12.56], [-0.871, -9.848, 12.506], [-2.485, -5.555, 12.509], [-5.262, -11.423, 12.516], [-4.27, -9.676, 12.584], [-1.991, -11.46, 12.632], [-2.116, -2.372, 12.641], [-0.732, -3.79, 12.674], [-5.482, -5.265, 12.712], [-3.812, -6.852, 14.403], [-3.807, -0.753, 14.416], [-3.738, -3.71, 14.287], [-0.736, -6.768, 14.389], [-0.785, -0.828, 14.351], [-3.629, -9.983, 14.465], [-5.322, -2.265, 14.521], [-0.744, -9.807, 14.572], [-2.308, -5.291, 14.538], [-5.33, -8.329, 14.606], [-2.268, -11.519, 14.628], [-0.799, -3.754, 14.726], [-2.285, -2.243, 16.4], [-5.341, -11.428, 16.369], [-2.296, -8.372, 16.309], [-5.321, -5.302, 16.378], [-3.807, -3.767, 16.404], [-0.77, -0.685, 16.454], [-3.814, -9.877, 16.552], [-0.777, -6.854, 16.511], [-2.284, -5.323, 16.637], [-5.327, -2.265, 16.625], [-2.275, -11.428, 16.696], [-5.338, -8.364, 16.7], [-0.783, -3.8, 18.26], [-3.783, -0.689, 18.36], [-0.798, -9.907, 18.32], [-3.802, -6.843, 18.362], [-2.291, -8.355, 18.41], [-5.326, -5.285, 18.473], [-2.283, -2.245, 18.483], [-5.325, -11.435, 18.457], [-0.763, -6.801, 18.59], [-3.78, -3.79, 18.52], [-0.761, -0.69, 18.537], [-3.803, -9.915, 18.617], [-2.243, -5.32, 20.32], [-5.357, -2.239, 20.356], [-2.268, -11.431, 20.287], [-5.338, -8.361, 20.322], [-3.792, -6.803, 20.432], [-0.756, -3.753, 20.333], [-3.791, -0.705, 20.441], [-0.762, -9.901, 20.405], [-2.269, -8.345, 20.504], [-5.338, -5.322, 20.553], [-2.25, -2.19, 20.562], [-5.3, -11.424, 20.544], [-0.727, -6.802, 22.2], [-3.734, -3.722, 22.174], [-0.746, -0.711, 22.242], [-3.823, -9.892, 22.158], [-2.277, -11.418, 22.345], [-5.318, -8.366, 22.423], [-2.265, -5.298, 22.42], [-5.3, -2.22, 22.437], [-0.732, -9.944, 22.498], [-3.803, -6.843, 22.507], [-0.748, -3.746, 22.431], [-3.768, -0.68, 22.528]]}}, {"contact_face": "(110)", "contact_strains_percent": [3.1, 1.0], "area_angstrom2": 74.5, "formula": "Ga64Mo54N29O100", "electron_barrier_eV": 0.3, "hole_barrier_eV": 3.88, "interface_energy_J_per_m2": 1.02, "rough_electron_barriers_at_the_semiconductors_upper_and_lower_faces_from_the_field_in_its_middle_eV": [0.2, 0.41], "k_mesh": [4, 2, 1], "largest_force_eV_per_angstrom": 0.15, "relaxation_settled": true, "thickest_mixed_layer_angstrom": 0.8, "contact_atoms": 83, "contact_atoms_over_3.6_angstrom_from_the_semiconductors": 44, "structure_from_the_learned_potential": {"lattice_angstrom": [[6.077, 0.0, 0.0], [3.038, 12.256, 0.0], [1.734, 5.171, 36.804]], "species": ["Mo", "Mo", "Mo", "Mo", "N", "Mo", "N", "Mo", "N", "Mo", "Mo", "Mo", "Mo", "N", "N", "Mo", "N", "Mo", "O", "Mo", "Mo", "O", "N", "Mo", "Mo", "N", "Mo", "Mo", "N", "O", "O", "O", "O", "O", "O", "Ga", "Ga", "Ga", "O", "O", "O", "O", "Ga", "Ga", "Ga", "Ga", "Ga", "O", "O", "O", "O", "O", "O", "O", "O", "Ga", "Ga", "Ga", "Ga", "O", "O", "O", "O", "Ga", "Ga", "Ga", "Ga", "O", "O", "O", "O", "O", "O", "O", "O", "Ga", "Ga", "Ga", "Ga", "O", "O", "O", "O", "Ga", "Ga", "Ga", "Ga", "O", "O", "O", "O", "O", "O", "O", "O", "Ga", "Ga", "Ga", "Ga", "O", "O", "O", "O", "Ga", "Ga", "Ga", "Ga", "O", "O", "O", "O", "O", "O", "O", "O", "Ga", "Ga", "Ga", "Ga", "O", "O", "O", "O", "Ga", "Ga", "Ga", "Ga", "O", "O", "O", "O", "O", "O", "O", "O", "Ga", "Ga", "Ga", "Ga", "O", "O", "O", "O", "Ga", "Ga", "Ga", "Ga", "O", "O", "O", "O", "O", "O", "O", "O", "Ga", "Ga", "Ga", "Ga", "O", "O", "O", "O", "Ga", "Ga", "Ga", "Ga", "O", "O", "O", "O", "O", "O", "O", "O", "Ga", "Ga", "Ga", "Ga", "O", "O", "Ga", "Ga", "Ga", "O", "O", "Ga", "O", "O", "O", "O", "N", "N", "N", "Mo", "Mo", "Mo", "Mo", "Mo", "N", "Mo", "N", "N", "Mo", "Mo", "Mo", "Mo", "N", "N", "Mo", "Mo", "N", "N", "Mo", "Mo", "Mo", "N", "Mo", "Mo", "Mo", "N", "N", "N", "Mo", "Mo", "Mo", "Mo", "Mo", "Mo", "N", "N", "N", "Mo", "Mo", "Mo", "Mo", "Mo", "Mo", "N", "N", "N", "Mo", "Mo", "Mo", "Mo", "Mo", "Mo"], "cartesian_positions_angstrom": [[4.261, 9.639, -15.643], [7.262, 9.487, -15.647], [1.19, 1.405, -15.578], [4.292, 1.541, -15.486], [7.289, 11.659, -15.645], [7.346, 5.552, -15.452], [4.274, 7.446, -15.58], [4.304, 5.286, -15.346], [1.3, 3.452, -15.255], [5.62, 11.502, -14.308], [8.916, 11.735, -14.255], [5.95, 7.549, -14.17], [2.652, 7.393, -14.158], [2.742, 9.555, -14.218], [2.74, 1.383, -13.952], [5.71, 3.254, -13.848], [5.853, 5.404, -13.852], [2.958, 3.506, -13.822], [7.269, 11.564, -12.982], [7.2, 9.51, -12.875], [4.393, 9.598, -12.815], [4.293, 7.524, -12.754], [4.212, 11.489, -12.738], [4.342, 1.362, -12.61], [1.218, 1.124, -12.602], [7.353, 7.586, -12.58], [7.48, 5.668, -12.52], [4.146, 5.49, -12.508], [4.354, 3.409, -12.177], [1.344, 3.424, -12.172], [5.868, 9.835, -11.477], [5.7, 5.749, -10.951], [2.741, 5.761, -10.917], [4.507, 0.566, -10.759], [1.46, 0.606, -10.68], [2.936, 9.495, -10.43], [1.45, 3.41, -10.208], [4.512, 3.451, -10.192], [4.39, 8.31, -9.852], [7.561, 8.345, -9.854], [6.008, 2.519, -9.771], [2.983, 2.544, -9.768], [5.962, 9.268, -9.746], [2.999, 0.6, -9.521], [6.01, 0.54, -9.519], [4.626, 6.495, -9.468], [1.605, 6.537, -9.401], [2.979, 10.838, -9.007], [1.429, 4.715, -8.84], [6.039, 10.858, -8.827], [4.487, 4.702, -8.792], [6.084, 6.755, -8.162], [4.523, 0.642, -8.126], [3.052, 6.706, -8.124], [1.492, 0.635, -8.108], [7.588, 10.989, -7.462], [4.557, 11.015, -7.43], [6.07, 4.818, -7.392], [3.04, 4.828, -7.366], [4.582, 9.067, -7.2], [7.581, 9.055, -7.189], [3.022, 2.945, -7.062], [6.061, 2.939, -7.065], [3.047, 8.11, -6.833], [4.541, 1.944, -6.778], [1.504, 1.945, -6.776], [6.079, 8.073, -6.775], [6.081, 11.33, -6.273], [4.568, 5.242, -6.261], [3.028, 11.294, -6.306], [1.511, 5.233, -6.271], [3.04, 7.638, -5.068], [1.514, 1.459, -5.026], [6.076, 7.598, -5.035], [4.556, 1.461, -5.028], [6.076, 10.878, -4.484], [4.557, 4.751, -4.484], [3.038, 10.878, -4.484], [1.519, 4.751, -4.484], [3.038, 3.757, -4.196], [4.557, 9.885, -4.196], [6.076, 3.757, -4.196], [7.596, 9.885, -4.196], [3.038, 1.848, -3.866], [4.557, 7.976, -3.866], [6.076, 1.848, -3.866], [7.596, 7.976, -3.866], [6.076, 12.213, -3.178], [4.557, 6.085, -3.178], [3.038, 12.213, -3.178], [1.519, 6.085, -3.178], [3.038, 8.141, -2.462], [1.519, 2.013, -2.462], [6.076, 8.141, -2.462], [4.557, 2.013, -2.462], [3.038, 6.251, -1.775], [1.519, 0.123, -1.775], [6.076, 6.251, -1.775], [4.557, 0.123, -1.775], [3.038, 4.341, -1.445], [4.557, 10.469, -1.445], [6.076, 4.341, -1.445], [7.596, 10.469, -1.445], [3.038, 9.476, -1.156], [1.519, 3.348, -1.156], [6.076, 9.476, -1.156], [4.557, 3.348, -1.156], [3.038, 0.476, -0.616], [4.557, 6.604, -0.616], [6.076, 0.476, -0.616], [7.596, 6.604, -0.616], [3.038, 9.008, 0.616], [1.519, 2.88, 0.616], [6.076, 9.008, 0.616], [4.557, 2.88, 0.616], [3.038, 0.008, 1.156], [4.557, 6.136, 1.156], [6.076, 0.008, 1.156], [7.596, 6.136, 1.156], [3.038, 5.143, 1.445], [4.557, 11.271, 1.445], [6.076, 5.143, 1.445], [7.596, 11.271, 1.445], [3.038, 3.233, 1.775], [4.557, 9.361, 1.775], [6.076, 3.233, 1.775], [7.596, 9.361, 1.775], [3.038, 1.343, 2.462], [4.557, 7.471, 2.462], [6.076, 1.343, 2.462], [7.596, 7.471, 2.462], [3.038, 9.527, 3.178], [1.519, 3.399, 3.178], [6.076, 9.527, 3.178], [4.557, 3.399, 3.178], [3.038, 7.636, 3.866], [1.519, 1.509, 3.866], [6.076, 7.636, 3.866], [4.557, 1.509, 3.866], [3.038, 5.727, 4.196], [4.557, 11.855, 4.196], [6.076, 5.727, 4.196], [7.596, 11.855, 4.196], [3.038, 10.861, 4.484], [1.519, 4.734, 4.484], [6.076, 10.861, 4.484], [4.557, 4.734, 4.484], [3.039, 1.896, 5.028], [4.558, 7.976, 5.069], [6.077, 1.91, 5.016], [7.596, 7.974, 5.077], [3.036, 10.368, 6.291], [1.516, 4.303, 6.261], [6.079, 10.357, 6.28], [4.56, 4.314, 6.268], [6.079, 1.388, 6.747], [3.042, 1.382, 6.771], [4.557, 7.57, 6.843], [7.597, 7.582, 6.858], [4.565, 0.415, 7.069], [1.517, 0.415, 7.073], [6.077, 6.591, 7.256], [3.038, 6.584, 7.246], [3.036, 4.645, 7.37], [6.078, 4.65, 7.379], [4.571, 10.784, 7.436], [7.585, 10.786, 7.447], [3.043, 2.75, 8.057], [6.077, 2.733, 8.06], [4.554, 8.846, 8.252], [7.594, 8.841, 8.294], [1.515, 4.766, 8.781], [6.093, 10.975, 8.814], [3.042, 10.97, 8.81], [4.563, 4.769, 8.813], [1.523, 2.827, 9.402], [4.557, 2.834, 9.414], [6.05, 9.185, 9.584], [3.06, 9.15, 9.607], [4.523, 0.964, 9.791], [1.587, 0.951, 9.796], [1.524, 6.05, 10.069], [4.533, 6.065, 10.089], [0.017, 0.067, 10.102], [3.028, 7.19, 10.132], [6.071, 7.163, 10.18], [6.097, 12.198, 10.401], [3.031, 3.135, 10.629], [6.094, 3.066, 10.646], [4.555, 9.819, 10.79], [7.661, 9.832, 10.843], [1.541, 5.335, 11.83], [4.51, 5.467, 11.901], [6.057, 0.29, 12.12], [6.133, 10.439, 12.404], [2.825, 10.465, 12.442], [6.04, 2.29, 12.449], [6.103, 6.556, 12.54], [2.844, 2.685, 12.492], [6.053, 8.477, 12.63], [2.975, 6.569, 12.648], [3.068, 8.5, 12.774], [4.55, 10.723, 13.763], [1.489, 4.408, 13.747], [4.603, 0.276, 13.718], [1.453, 0.578, 13.72], [4.514, 4.625, 13.793], [4.442, 2.472, 13.723], [7.506, 6.571, 14.055], [7.497, 8.706, 14.087], [4.68, 8.569, 14.139], [2.984, 0.478, 15.192], [6.021, 4.518, 15.288], [2.985, 10.781, 15.258], [6.091, 10.637, 15.366], [6.028, 2.413, 15.296], [3.035, 8.595, 15.532], [3.045, 2.59, 15.355], [3.041, 6.398, 15.396], [6.045, 6.688, 15.499], [7.636, 10.595, 16.872], [1.452, 2.323, 16.744], [4.465, 6.469, 16.924], [1.519, 4.42, 16.784], [4.621, 8.6, 16.914], [4.547, 0.439, 16.666], [7.541, 8.472, 16.898], [1.493, 0.235, 16.777], [4.49, 4.35, 16.785], [6.089, 8.739, 18.495], [5.984, 0.492, 18.212], [2.971, 4.648, 18.256], [3.081, 10.679, 18.382], [2.966, 2.524, 18.218], [5.989, 6.678, 18.338], [3.034, 6.761, 18.424], [6.004, 10.812, 18.27], [6.0, 2.594, 18.226], [4.602, 10.557, 19.898], [4.456, 2.297, 19.645], [7.478, 6.462, 19.79], [4.428, 4.419, 19.762], [7.566, 8.578, 19.974], [1.358, 0.355, 19.773], [4.536, 8.481, 19.937], [4.579, 0.204, 19.849], [1.456, 4.337, 19.735]]}, "structure_relaxed_in_r2scan": {"lattice_angstrom": [[6.077, 0.0, 0.0], [3.038, 12.256, 0.0], [1.55, 5.118, 36.819]], "species": ["Mo", "Mo", "Mo", "Mo", "N", "Mo", "N", "Mo", "N", "Mo", "Mo", "Mo", "Mo", "N", "N", "Mo", "N", "Mo", "O", "Mo", "Mo", "O", "N", "Mo", "Mo", "N", "Mo", "Mo", "N", "O", "O", "O", "O", "O", "O", "Ga", "Ga", "Ga", "O", "O", "O", "O", "Ga", "Ga", "Ga", "Ga", "Ga", "O", "O", "O", "O", "O", "O", "O", "O", "Ga", "Ga", "Ga", "Ga", "O", "O", "O", "O", "Ga", "Ga", "Ga", "Ga", "O", "O", "O", "O", "O", "O", "O", "O", "Ga", "Ga", "Ga", "Ga", "O", "O", "O", "O", "Ga", "Ga", "Ga", "Ga", "O", "O", "O", "O", "O", "O", "O", "O", "Ga", "Ga", "Ga", "Ga", "O", "O", "O", "O", "Ga", "Ga", "Ga", "Ga", "O", "O", "O", "O", "O", "O", "O", "O", "Ga", "Ga", "Ga", "Ga", "O", "O", "O", "O", "Ga", "Ga", "Ga", "Ga", "O", "O", "O", "O", "O", "O", "O", "O", "Ga", "Ga", "Ga", "Ga", "O", "O", "O", "O", "Ga", "Ga", "Ga", "Ga", "O", "O", "O", "O", "O", "O", "O", "O", "Ga", "Ga", "Ga", "Ga", "O", "O", "O", "O", "Ga", "Ga", "Ga", "Ga", "O", "O", "O", "O", "O", "O", "O", "O", "Ga", "Ga", "Ga", "Ga", "O", "O", "Ga", "Ga", "Ga", "O", "O", "Ga", "O", "O", "O", "O", "N", "N", "N", "Mo", "Mo", "Mo", "Mo", "Mo", "N", "Mo", "N", "N", "Mo", "Mo", "Mo", "Mo", "N", "N", "Mo", "Mo", "N", "N", "Mo", "Mo", "Mo", "N", "Mo", "Mo", "Mo", "N", "N", "N", "Mo", "Mo", "Mo", "Mo", "Mo", "Mo", "N", "N", "N", "Mo", "Mo", "Mo", "Mo", "Mo", "Mo", "N", "N", "N", "Mo", "Mo", "Mo", "Mo", "Mo", "Mo"], "cartesian_positions_angstrom": [[4.449, 9.734, -15.65], [7.486, 9.494, -15.629], [1.402, 1.384, -15.549], [4.461, 1.593, -15.459], [7.491, 11.698, -15.639], [7.556, 5.612, -15.446], [4.48, 7.518, -15.589], [4.471, 5.396, -15.351], [1.453, 3.494, -15.231], [5.815, 11.593, -14.308], [9.136, 11.794, -14.262], [6.154, 7.57, -14.162], [2.849, 7.516, -14.183], [2.935, 9.638, -14.158], [2.966, 1.452, -13.904], [5.881, 3.322, -13.83], [6.031, 5.457, -13.774], [3.115, 3.561, -13.822], [7.458, 11.636, -12.952], [7.409, 9.587, -12.845], [4.591, 9.624, -12.822], [4.519, 7.567, -12.739], [4.411, 11.518, -12.755], [4.485, 1.434, -12.553], [1.407, 1.143, -12.587], [7.578, 7.695, -12.579], [7.68, 5.782, -12.507], [4.358, 5.503, -12.504], [4.467, 3.481, -12.115], [1.466, 3.575, -12.076], [6.036, 9.872, -11.47], [6.083, 5.975, -10.773], [3.01, 5.901, -10.896], [4.547, 0.562, -10.681], [1.493, 0.579, -10.636], [3.021, 9.506, -10.412], [1.486, 3.407, -10.173], [4.533, 3.393, -10.145], [4.483, 8.363, -9.808], [7.652, 8.385, -9.764], [6.055, 2.513, -9.726], [3.003, 2.527, -9.707], [6.062, 9.292, -9.757], [3.027, 0.584, -9.504], [6.049, 0.541, -9.487], [4.598, 6.527, -9.494], [1.514, 6.53, -9.497], [3.024, 10.852, -8.929], [1.516, 4.715, -8.808], [6.068, 10.866, -8.793], [4.543, 4.721, -8.814], [6.075, 6.756, -8.109], [4.548, 0.649, -8.076], [3.045, 6.715, -8.134], [1.516, 0.641, -8.066], [7.599, 11.009, -7.436], [4.55, 11.018, -7.43], [6.079, 4.86, -7.401], [3.035, 4.864, -7.401], [4.568, 9.081, -7.126], [7.58, 9.081, -7.102], [3.039, 2.979, -7.021], [6.077, 2.975, -7.031], [3.037, 8.094, -6.849], [4.557, 1.976, -6.775], [1.521, 1.975, -6.778], [6.073, 8.081, -6.77], [6.077, 11.34, -6.252], [4.561, 5.235, -6.253], [3.036, 11.324, -6.271], [1.514, 5.243, -6.251], [3.039, 7.644, -5.05], [1.518, 1.488, -5.012], [6.075, 7.612, -5.012], [4.558, 1.487, -5.011], [6.076, 10.878, -4.484], [4.557, 4.751, -4.484], [3.038, 10.878, -4.484], [1.519, 4.751, -4.484], [3.038, 3.757, -4.196], [4.557, 9.885, -4.196], [6.076, 3.757, -4.196], [7.596, 9.885, -4.196], [3.038, 1.848, -3.866], [4.557, 7.976, -3.866], [6.076, 1.848, -3.866], [7.596, 7.976, -3.866], [6.076, 12.213, -3.178], [4.557, 6.085, -3.178], [3.038, 12.213, -3.178], [1.519, 6.085, -3.178], [3.038, 8.141, -2.462], [1.519, 2.013, -2.462], [6.076, 8.141, -2.462], [4.557, 2.013, -2.462], [3.038, 6.251, -1.775], [1.519, 0.123, -1.775], [6.076, 6.251, -1.775], [4.557, 0.123, -1.775], [3.038, 4.341, -1.445], [4.557, 10.469, -1.445], [6.076, 4.341, -1.445], [7.596, 10.469, -1.445], [3.038, 9.476, -1.156], [1.519, 3.348, -1.156], [6.076, 9.476, -1.156], [4.557, 3.348, -1.156], [3.038, 0.476, -0.616], [4.557, 6.604, -0.616], [6.076, 0.476, -0.616], [7.596, 6.604, -0.616], [3.038, 9.008, 0.616], [1.519, 2.88, 0.616], [6.076, 9.008, 0.616], [4.557, 2.88, 0.616], [3.038, 0.008, 1.156], [4.557, 6.136, 1.156], [6.076, 0.008, 1.156], [7.596, 6.136, 1.156], [3.038, 5.143, 1.445], [4.557, 11.271, 1.445], [6.076, 5.143, 1.445], [7.596, 11.271, 1.445], [3.038, 3.233, 1.775], [4.557, 9.361, 1.775], [6.076, 3.233, 1.775], [7.596, 9.361, 1.775], [3.038, 1.343, 2.462], [4.557, 7.471, 2.462], [6.076, 1.343, 2.462], [7.596, 7.471, 2.462], [3.038, 9.527, 3.178], [1.519, 3.399, 3.178], [6.076, 9.527, 3.178], [4.557, 3.399, 3.178], [3.038, 7.636, 3.866], [1.519, 1.509, 3.866], [6.076, 7.636, 3.866], [4.557, 1.509, 3.866], [3.038, 5.727, 4.196], [4.557, 11.855, 4.196], [6.076, 5.727, 4.196], [7.596, 11.855, 4.196], [3.038, 10.861, 4.484], [1.519, 4.734, 4.484], [6.076, 10.861, 4.484], [4.557, 4.734, 4.484], [3.039, 1.875, 5.016], [4.557, 7.964, 5.044], [6.077, 1.885, 5.005], [7.596, 7.962, 5.055], [3.036, 10.363, 6.273], [1.516, 4.292, 6.244], [6.082, 10.347, 6.254], [4.56, 4.3, 6.249], [6.078, 1.376, 6.759], [3.039, 1.372, 6.782], [4.555, 7.558, 6.832], [7.597, 7.57, 6.852], [4.562, 0.395, 7.03], [1.517, 0.39, 7.022], [6.077, 6.574, 7.202], [3.037, 6.565, 7.183], [3.036, 4.623, 7.378], [6.077, 4.629, 7.384], [4.574, 10.763, 7.449], [7.587, 10.769, 7.457], [3.039, 2.741, 8.041], [6.076, 2.727, 8.041], [4.553, 8.835, 8.204], [7.601, 8.832, 8.259], [1.514, 4.783, 8.764], [6.092, 10.956, 8.78], [3.039, 10.97, 8.806], [4.56, 4.781, 8.786], [1.512, 2.824, 9.424], [4.559, 2.835, 9.441], [6.057, 9.161, 9.579], [3.065, 9.143, 9.606], [4.52, 0.964, 9.769], [1.579, 0.948, 9.75], [1.536, 6.065, 10.066], [4.542, 6.08, 10.076], [0.012, 0.08, 10.131], [3.031, 7.2, 10.077], [6.084, 7.174, 10.151], [6.091, 12.197, 10.396], [3.02, 3.147, 10.596], [6.091, 3.081, 10.622], [4.566, 9.7, 10.741], [7.644, 9.783, 10.833], [1.561, 5.399, 11.843], [4.523, 5.552, 11.894], [6.084, 0.276, 12.127], [6.119, 10.439, 12.397], [2.8, 10.454, 12.478], [6.042, 2.273, 12.479], [6.126, 6.573, 12.562], [2.912, 2.796, 12.506], [6.008, 8.49, 12.703], [2.983, 6.582, 12.693], [2.985, 8.534, 12.807], [4.524, 10.768, 13.736], [1.5, 4.446, 13.764], [4.578, 0.348, 13.778], [1.452, 0.602, 13.752], [4.521, 4.685, 13.838], [4.47, 2.527, 13.716], [7.477, 6.592, 14.093], [7.428, 8.702, 14.171], [4.621, 8.67, 14.178], [3.0, 0.498, 15.253], [6.016, 4.539, 15.336], [2.968, 10.782, 15.327], [6.033, 10.618, 15.353], [6.09, 2.411, 15.274], [2.987, 8.649, 15.581], [2.991, 2.604, 15.315], [3.03, 6.489, 15.432], [5.991, 6.742, 15.528], [7.575, 10.844, 16.841], [1.449, 2.36, 16.773], [4.442, 6.46, 16.948], [1.52, 4.489, 16.816], [4.568, 8.612, 16.94], [4.587, 0.688, 16.67], [7.472, 8.721, 16.955], [1.449, 0.251, 16.782], [4.487, 4.338, 16.8], [6.042, 8.647, 18.535], [5.992, 0.527, 18.242], [2.959, 4.71, 18.26], [3.062, 10.684, 18.422], [2.97, 2.56, 18.224], [5.945, 6.566, 18.395], [3.024, 6.846, 18.466], [6.089, 10.714, 18.313], [5.976, 2.649, 18.25], [4.561, 10.565, 19.921], [4.479, 2.416, 19.72], [7.515, 6.56, 19.827], [4.45, 4.6, 19.76], [7.532, 8.708, 20.032], [1.404, 0.411, 19.781], [4.544, 8.471, 19.991], [4.557, 0.261, 19.851], [1.446, 4.388, 19.746]]}}], "notes_on_the_results": {"notes": ["the relaxation of cell 2 stopped before it had settled, so those values aren't a fully relaxed interface's", "at electron barriers under 0.31 eV the Fermi level is inside r²SCAN's own conduction band, whose electrons may hold the barrier up", "the search could add or remove atoms at the chemical potentials given, as if from a reservoir, and the interface energy includes what that gained; had the two crystals been their only source, with pure elements left over, the same cells would give 1.55 J/m², or less if those elements reacted in turn", "the learned potential has this contact's own cell up to 4% from r²SCAN's, so its choice of cells, and the strain energy that the interface energy rests on, are less sure", "the valence edge is the highest level on the k-mesh, without spin–orbit coupling, so the gap and the hole barrier may be a little over this method's converged values"]}, "run_times": ["structure search with the learned potential PET-MAD, 3 runs (184 to 258 atoms): 611 to 931 s each on 16 vCPUs (Intel Xeon).", "r²SCAN relaxation, 3 runs (184 to 258 atoms): 443 to 1,935 s each on 16 vCPUs (AMD EPYC, Intel Xeon).", "r²SCAN single point (184 atoms): 858 s on 16 vCPUs (AMD EPYC).", "r²SCAN single point, 2 runs (247 to 258 atoms): 216 to 345 s each on 16 vCPUs (AMD EPYC, Intel Xeon)."]}